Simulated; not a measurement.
{"formula": "AlN", "space_group": "P6_3mc", "property": "point defect", "of": {"defect": "W on Al's site"}, "method": {"name": "HSE06 supercell at one k-point, with the atoms relaxed from where r²SCAN left them after a search in PBEsol, and corrected for its size, with r²SCAN's changes of energy in a larger supercell of 156 atoms", "program": "VASP 6.6.1, with our DFT code for the band gap and the permittivities, and pydefect 0.10.1 for the correction", "known_error": "Twelve levels of V to Ni in five semiconductors, none an oxide or halide, lay 0.2 eV too near the valence band on average and up to 0.75; those tests had no larger supercell, no relaxation in the hybrid and no 4d or 5d guest. This method failed a later check on impurities of many sorts, though it would have passed without the cases in Ge. It missed 11 of 52 measured levels, and we allowed at most a fifth. With each missed one put at a band edge, it was off by 17% of the gap on average, and a guess of mid-gap by 24%. That leaves out 54 more, which it hadn't settled or hadn't been run for. Of the 33 in hosts other than Ge it missed 2, and was off by 9%, against that guess's 24%."}, "notes": ["Charges from +3 to −3 were calculated, in a supercell of 64 atoms whose images lie 9.6 Å apart. There, at one mean-value k-point, away from Γ, VASP relaxed 31 defect structures with PBEsol, and then, with r²SCAN, the best at each charge that the defect held. A relaxation stops, often at its first step in the second functional, once it is predicted to gain under 4 meV more in the first or 8 meV in the second, and that gain is counted. One that runs out of steps may have up to 50 meV left. The size correction (after Kumagai and Oba) uses a static permittivity of 7.7 to 9.1 by axis.", "Each charge's spin was chosen at a k-point that splits degenerate levels, and in PBEsol unless another came close there, so a higher one may be the true one. Only the nearest neighbours are listed, so longer bonds may be left out.", "Spin–orbit coupling is left out, though it is strong in the 5d shell of W, so any level or spin that involves that shell is less sure.", "The remaining notes are on the crystal's structure and ground state.", "The gap in r²SCAN is typically 20 to 30% too narrow, by our tests."], "caution": "Some of these results are doubtful; see the notes after them.", "values": {"host_band_gap_eV": 5.6, "stable_charges": [3, 2, 1, 0, -1, -3], "further_charges_may_be_stable": true, "transition_levels": [{"charges": "+3/+2", "above_valence_band_eV": 1.58, "below_conduction_band_eV": 4.02}, {"charges": "+2/+1", "above_valence_band_eV": 2.18, "below_conduction_band_eV": 3.42}, {"charges": "+1/0", "above_valence_band_eV": 4.03, "below_conduction_band_eV": 1.57}, {"charges": "0/-1", "above_valence_band_eV": 4.63, "below_conduction_band_eV": 0.97}, {"charges": "-1/-3", "above_valence_band_eV": 5.53, "below_conduction_band_eV": 0.07}], "capture_of_a_carrier": {"charge_before": 2, "captures": "electron", "zero_phonon_line_eV": 3.42, "relaxation_energy_eV": 0.81, "mean_phonon_energy_meV": 98, "huang_rhys_factor": 8.3, "classical_barrier_to_nonradiative_capture_eV": 2.09, "emission_peak_if_radiative_eV": 2.61, "emission_width_at_300_K_eV": 0.68}}, "structure": {"cell": {"a": 3.107, "c": 4.979}, "sites": [["Al", "2b", "1/3", "2/3", 0], ["N", "2b", "1/3", "2/3", 0.3816]], "relaxed_in": "r²SCAN", "starting_structure": "a measured one from the Crystallography Open Database"}, "ground_state": {"method": "r²SCAN", "program": "our DFT code", "energy_above_hull_meV_per_atom": 0, "magnetic_order": "none"}, "notes_on_the_results": {"notes": ["VASP then relaxed the perfect cell and seven of the defect's structures in HSE06, on the same lattice. The perfect cell's atoms hardly moved. The valence-band top is the perfect cell's highest level, moved by r²SCAN's step from its k-point to the true top, and the gap of 5.6 eV is HSE06's by our DFT code.", "With r²SCAN, VASP also relaxed the states that are stable or nearly so in a larger supercell, of 156 atoms whose images lie 12.3 Å apart, and corrected them likewise. That changed their energies by −0.21 eV at +3, −0.08 eV at +2, −0.02 eV at +1, −0.01 eV at 0, −0.01 eV at −1, +0.04 eV at −2 and +0.13 eV at −3. HSE06 wasn't run in that cell, and its energies at those charges are given the same changes. A still larger cell might move a level by up to as much again, either way.", "As the Fermi level rises through the gap, the defect's charge goes from +3 to +2, then +1, then 0, then −1, then −3. (+3/+2) lies 1.58 eV above the valence-band top and 4.02 eV below the conduction-band bottom. (+2/+1) lies 2.18 eV above the valence-band top and 3.42 eV below the conduction-band bottom. (+1/0) lies 4.03 eV above the valence-band top and 1.57 eV below the conduction-band bottom. (0/−1) lies 4.63 eV above the valence-band top and 0.97 eV below the conduction-band bottom. (−1/−3) lies 5.53 eV above the valence-band top and 0.07 eV below the conduction-band bottom. It takes more than one electron at once, but there the charge −2 lies 0.01 eV higher, so near that a negative U isn't shown.", "Counting from the valence-band top, the study from r²SCAN's energies, in the same gap, has (+3/+2) at 1.77 eV; (+2/+1) at 2.35 eV; (+1/0) at 4.21 eV; (0/−1) at 4.72 eV; (−1/−2) at 5.55 eV.", "At a charge of +3, it has 4 N at 1.87 Å, where Al had 4 N at 1.89 Å. At a charge of +2, with one unpaired electron and 89% of the atoms' spin on one W, it has 4 N at 1.89 to 1.96 Å, where Al had 4 N at 1.89 Å. At a charge of +1, with two unpaired electrons and 90% of the atoms' spin on one W, it has 4 N at 1.97 to 2.08 Å, where Al had 4 N at 1.89 Å. At a charge of 0, with one unpaired electron and 91% of the atoms' spin on one W, it has 4 N at 1.98 to 2.23 Å, where Al had 4 N at 1.89 Å, and lies 0.4 Å off the site. At a charge of −1, it has 4 N at 2.05 to 2.33 Å, where Al had 4 N at 1.89 Å, and lies 0.5 Å off the site.", "The defect's own relaxation in HSE06 gained 0.01 eV at +3, 0.00 eV at +2, 0.02 eV at +1, 0.01 eV at 0, 0.02 eV at −1, 0.01 eV at −2 and 0.01 eV at −3.", "At a charge of +2 the defect can capture an electron from the conduction-band bottom, which frees 3.42 eV. The atoms then move, by 1.5 amu^½ Å in mass-weighted distance, and give 0.81 eV to phonons, so the emission peaks at 2.61 eV. Of that relaxation, 0.27 eV is the correction for the cell's size, mostly for the ions' polarisation beyond it. The motion and its forces are only those within the cell. By the forces that set off that motion, the phonons' mean energy is 98 meV, and so the Huang–Rhys factor is 8.3. That makes the band 0.67 eV wide at half its height in the cold, and 0.68 eV at 300 K. The two states' parabolas cross 2.1 eV up, which is the classical barrier to capture without light. Any error in HSE06's gap passes into these energies. Stiff modes rule the phonons' mean energy, so the Huang–Rhys factor is a lower bound. This isn't the light of a transition within W's own d or f shells, which wasn't calculated. In our one test, HSE06 put the emission of C in GaN 0.6 eV too low.", "Where W has a partly filled d or f shell, its levels are less sure, since its starting structures and spins come from semilocal functionals, and a hybrid too can misplace such a shell. That near the conduction-band bottom, and at so high a charge, (−1/−3) may not lie in the gap at all, given the error of the correction for the cell's size.", "HSE06 often makes so wide a gap too narrow, by a few tenths of an eV or, in the widest, by over 2 eV, so levels may lie further from one edge or both than is given, and one just inside the true gap may be missed.", "The functionals r²SCAN, HSE06 and DD-RSH-CAM agree that this defect can turn positive (a donor level) or negative (an acceptor level), but not on its charges: in r²SCAN it is stable at a charge of +3, +2, +1, 0, −1 and −2; in HSE06 at +3, +2, +1, 0, −1 and −3; in DD-RSH-CAM at +3, +2, +1, 0, −1, −2 and −3. A level counts here however deep it is, and needn't dope the crystal. Further charges may be stable in HSE06. Of the levels that can be compared, (+3/+2) differs most: r²SCAN, HSE06 and DD-RSH-CAM put it 32%, 28% and 31% of the way up their gaps, and differ by 4% of the gap. These results aren't independent: each hybrid starts from r²SCAN's structures and spins and tries no other charge, and r²SCAN takes HSE06's band edges.", "Across a series of dopants on Al's site in this crystal, r²SCAN, HSE06 and DD-RSH-CAM mostly agree on the trend of the levels that all three give as values. Among 11 dopants, 52 pairs of those levels have the same charges and lie at least 5% of the gap apart in some functional, and all three put 49 of these pairs in the same order. That leaves out any level that one of them doesn't settle, on which they may agree less. On whether a dopant can turn positive, negative, both or neither anywhere in the gap, they agree for 10 of the 13 whose stable charges all three give.", "The remaining notes are on the crystal's structure and ground state.", "Only estimates put some other structures of this formula higher, so one may still be lower. They rest partly on a stored DFT result in our DFT code's r²SCAN, and partly on structures that a learned potential relaxed, and DFT didn't."]}, "run_times": {"this_property": ["Our DFT code, r²SCAN single point (4 atoms, 320 k-points): 4 s on 4 vCPUs (AMD EPYC).", "Our DFT code, HSE06 single point (4 atoms, 144 k-points): 3 s on 16 vCPUs (AMD EPYC).", "Our DFT code, r²SCAN single point with band energies (4 atoms, 600 k-points, bands at 4 k-points): 4 s on 4 vCPUs (AMD EPYC).", "Our DFT code, r²SCAN DFPT Γ-point phonons, permittivity and Born charges with their ground state (4 atoms, 320 k-points, further k-points of its own for the field's response): 8 s on 4 vCPUs (Intel Xeon).", "pydefect, finite-size charge corrections, 49 runs: 2 to 3 s each on 4 vCPUs, summing to 2.0 min.", "Its runs, timed or not, include those on the perfect crystal, and the semilocal search for the defect's structures."]}}